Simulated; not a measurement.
{"formula": "MnAs2O6", "space_group": "P-31m", "property": "band gap", "method": {"name": "HSE06, without phonons or spin–orbit coupling", "program": "dft", "known_error": "In our tests on eight chalcogenides of divalent manganese, HSE06 missed the measured gap by 0.3 eV on average, and was about 1 eV too narrow in the one oxide."}, "notes": ["Whether the gap is direct is judged in the zone of the magnetic cell, which is 4 times as large as the crystal's primitive cell and folds its bands.", "Excitations within a partly filled d shell can absorb light far below this gap.", "The remaining notes are on the crystal's structure and ground state.", "r²SCAN+U can choose the wrong magnetic order, or give one to a crystal that really has none."], "values": {"band_gap_eV": 3.72, "gap_type": "indirect", "least_direct_gap_eV": 3.83, "sizes_of_the_largest_moments_within_atomic_spheres_μB": {"Mn": 4.35}}, "structure": {"cell": {"a": 4.811, "c": 4.711}, "sites": [["Mn", "1a", 0, 0, 0], ["As", "2d", "1/3", "2/3", 0.5], ["O", "6k", 0.369, 0, 0.284]], "relaxed_in": "r²SCAN+U (U = 1.7 eV on Mn)", "starting_structure": "a calculated one from the Materials Project"}, "ground_state": {"method": "r²SCAN+U", "program": "dft", "energy_above_hull_meV_per_atom": 0, "band_gap_eV": 2.66, "magnetic_order": "antiferromagnetic"}, "run_times": {"this_property": ["HSE06 single point with band energies (36 atoms, 18 k-points, bands at 1 k-point, spin-polarised): 2.6 min on 16 vCPUs (AMD EPYC)."]}}